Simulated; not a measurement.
{"formula": "PdAl7", "space_group": "Cmcm", "property": "relaxed structure and formation energy", "method": {"name": "r²SCAN", "program": "dft", "known_error": "On alloys and other crystals with few anions or none in our tests, it missed measured formation enthalpies by 0.05 eV per atom and volumes by 1.5% on average. Its competing phases and elements may have used any of our builds. Put on one zero, their energies agreed within 0.13 meV per atom in nine of ten, but about one magnetic run in fifty ended in another state."}, "notes": ["A learned potential took the relaxation's first steps, and DFT finished it. No distortion of lower symmetry was looked for, except any that an order of spins or orbitals brings, so the crystal may be unstable against one.", "The hull is built from a list of measured and predicted phases of these elements, in the same method. Most of those were relaxed by a learned potential and then loosely by DFT, which in a few left the potential's cell as it was.", "In our tests the cohesive energies of 22 transition metals missed by 0.4 eV per atom on average, and a compound carries its elements' errors in proportion.", "The states at the Fermi level are averaged over about 0.1 eV.", "A label such as Al1 counts that element's sites, in the structure's order.", "The formation energy is relative to fcc Pd (ferromagnetic in r²SCAN, unlike the real metal; the moments lower that metal by about 10 meV per Pd atom) and fcc Al.", "Our list of phases has no other structure of this formula, so none was compared."], "structure": {"cell": {"a": 2.885, "b": 10.246, "c": 16.927}, "sites": [["Pd", "4c", 0, 0.1485, 0.25], ["Al", "4c", 0, 0.423, 0.25], ["Al", "8f", 0, 0.0234, 0.1139], ["Al", "8f", 0, 0.2394, 0.6401], ["Al", "8f", 0, 0.3643, 0.0099]], "relaxed_in": "r²SCAN", "before_relaxation": {"source": "a calculated one from the Open Quantum Materials Database", "space_group": "Cmcm", "cell": {"a": 2.981, "b": 10.372, "c": 16.733}, "sites": [["Pd", "4c", 0, 0.1525, 0.25], ["Al", "4c", 0, 0.4276, 0.25], ["Al", "8f", 0, 0.0235, 0.1134], ["Al", "8f", 0, 0.2375, 0.6402], ["Al", "8f", 0, 0.364, 0.01]]}}, "values": {"formation_energy_eV_per_atom": -0.172, "energy_above_hull_meV_per_atom": 80, "cohesive_energy_eV_per_atom": 3.83, "band_gap_eV": 0.0, "states_at_fermi_level_per_eV_per_atom": 0.33, "unenhanced_sommerfeld_coefficient_mJ_per_K2_per_mol_of_atoms": 0.79, "density_g_per_cm3": 3.92, "volume_Å3_per_atom": 15.63, "magnetic_order": "none", "dimensions_of_bonding": 3, "is_polar": false, "nearest_neighbours_Å": {"Pd–Al": 2.62, "Al–Al": 2.73}, "neighbours": {"Pd": "9 Al at 2.62 to 2.81 Å and 2 Pd at 2.88 Å", "Al1": "3 Pd (2 at 2.72 and 1 at 2.81 Å) and 10 Al (6 at 2.88 and 4 at 2.91 Å)", "Al2": "1 Pd at 2.64 Å and 11 Al at 2.73 to 2.91 Å [anticuboctahedron]", "Al3": "2 Pd at 2.62 Å and 10 Al at 2.73 to 2.88 Å [anticuboctahedron]", "Al4": "12 Al at 2.77 to 2.88 Å [anticuboctahedron]"}, "lowest_mixture_of_other_formulas": [{"formula": "Al", "share_of_atoms": 0.547}, {"formula": "Pd8Al21", "space_group": "I4_1/a", "share_of_atoms": 0.453, "formation_energy_eV_per_atom": -0.556, "structure_is_from": "the Materials Project"}], "energy_above_that_mixture_meV_per_atom": 80}, "notes_on_the_results": {"notes": ["No moments survive from a start with parallel spins."]}, "run_times": {"relaxation_and_ground_state": ["The learned potential PET-MAD, first guess at the structure, which DFT may not use (16 atoms): 12 s on 4 vCPUs (AMD EPYC).", "r²SCAN single point, 2 runs (16 atoms): 12 s (160 k-points, light settings) and 16 s (40 k-points, spin-polarised) on 4 vCPUs (AMD EPYC).", "r²SCAN single point, 2 runs (16 atoms): 7 s (160 k-points, spin-polarised, light settings) and 16 s (384 k-points) on 16 vCPUs (AMD EPYC).", "r²SCAN relaxation, 2 runs (16 atoms): 15 s (216 k-points, 10 steps) and 16 s (384 k-points, 5 steps) on 16 vCPUs (AMD EPYC).", "r²SCAN single point with band energies (16 atoms, 216 k-points, bands at 188 k-points): 13 s on 16 vCPUs (AMD EPYC).", "Together these used 21 vCPU-minutes."]}}